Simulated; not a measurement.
{"formula": "Sr2PdSb2", "space_group": "C2/m", "property": "surface energy and work function", "of": {"face": "(0 0 1)", "termination": "Sr, with Sb at 0.22 Å beneath it as cut"}, "method": {"name": "r²SCAN+rVV10 on a slab", "program": "dft", "known_error": "In our r²SCAN tests, work functions were 0.2 eV too low on average and up to 0.7 (37 faces of 16 crystals), and five elements' mean surface energies within 21% of measurement; compounds' are untested."}, "notes": ["The surface stress is rough: in our test on one face of a metal, it went from 0.8 to 1.9 N/m with the mesh and the thickness.", "The slab is bare and stoichiometric. A learned potential (PET-OMat) chose its cut and starting positions, from which r²SCAN+rVV10 relaxed it. A reconstruction may have been missed, and no other thickness was tried.", "The values leave out spin–orbit coupling."], "values": {"surface_energy_J_per_m2": 0.59, "work_function_eV": 3.45, "tensile_surface_stress_averaged_over_directions_N_per_m": 1.3, "outer_atoms_move_out_from_slab_middle_A": {"Sr": 0.01}}, "structure": {"cell": {"a": 11.715, "b": 4.706, "c": 11.923, "beta": 117.06}, "sites": [["Sr", "4i", 0.0898, 0, 0.3993], ["Sr", "4i", 0.3003, 0, 0.8595], ["Pd", "4i", 0.4329, 0, 0.1868], ["Sb", "4i", 0.0388, 0, 0.9027], ["Sb", "4i", 0.3692, 0, 0.379]], "relaxed_in": "r²SCAN+rVV10", "starting_structure": "a calculated one from the Alexandria database", "slab": {"atoms": 10, "thickness_A": 10.6, "surface_cell": {"a": 4.71, "b": 6.31, "gamma": 68.1}}}, "ground_state": {"method": "r²SCAN+rVV10", "program": "dft", "energy_above_hull_meV_per_atom": 37, "magnetic_order": "none"}, "notes_on_the_results": {"notes": ["The cut breaks 14.5 Sr–Sb (3.41 Å), 10.9 Sr–Sr (3.85 to 4.15 Å) and 3.6 Sb–Sb (3.11 Å) bonds per nm², for the two new faces together.", "Another cut of this face gives 0.73 J/m²."]}, "run_times": {"this_property": ["The learned potential PET-OMat, first guess at the structure, which DFT may not use (10 atoms): 8 s on 4 vCPUs (Intel Xeon).", "The learned potential PET-OMat, screening and relaxations of candidate slabs, 3 runs (at most 112 atoms): from 28 s (1 face) to 3.6 min (15 faces) on 16 vCPUs (AMD EPYC), summing to 4.7 min.", "r²SCAN+rVV10 relaxation in a fixed cell, 4 runs (cell with vacuum): from 21 s (10 atoms, 64 k-points, 4 steps) to 2.0 min (30 atoms, 32 k-points, 5 steps) on 16 vCPUs (Intel Xeon), summing to 4.9 min.", "r²SCAN+rVV10 single point, 7 runs: from 20 s (10 atoms, 144 k-points, cell with vacuum) to 2.6 min (50 atoms, 25 k-points, cell with vacuum) on 16 vCPUs (Intel Xeon), summing to 10 min.", "Together these used 5.3 vCPU-hours.", "These runs were for 4 cuts of its faces together."]}}